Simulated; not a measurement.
{"formula": "Cs3Bi2NpS6", "space_group": "C2/m", "property": "relaxed structure and formation energy", "method": {"name": "r²SCAN+rVV10", "program": "dft", "known_error": "On compounds of Pa to Cm in our tests, with or without rVV10, it missed over 50 measured formation enthalpies by 0.07 to 0.08 eV per atom and 147 volumes by 2.2% on average."}, "notes": ["A learned potential took the relaxation's first steps, and DFT finished it. No distortion of lower symmetry was looked for, except any that an order of spins or orbitals brings, so the crystal may be unstable against one.", "The values with spin–orbit coupling rest on a further run, with no atom moved and the spins started along c. All the others leave it out. With Pa to Cm we haven't tested the coupling's effect on the formation energy against measurement, and it can differ much between functionals and between programs.", "The hull is built from a list of measured and predicted phases of these elements, in the same method. Most of those were relaxed by a learned potential and then loosely by DFT, which in a few left the potential's cell as it was.", "In our tests the cohesive energies of Th to Cm missed by up to 1 eV per atom.", "Without spin–orbit coupling, which lowers free atoms of Tl, Pb, Bi and Po, the cohesive energy is too high.", "A label such as Cs1 counts that element's sites, in the structure's order.", "The formation energy is relative to bcc Cs, rhombohedral Bi, α-Np and orthorhombic S₈.", "Our list of phases has no other structure of this formula, so none was compared.", "A partly filled 5f shell has several states in r²SCAN, and a calculation can end in one that is up to 0.1 eV per atom above the lowest, with another gap and another ranking of the magnetic orders.", "The moments on neptunium are the spins alone, without the orbital moment, which opposes the spin and is usually as large or larger. The real moments on neptunium, and their order, may be quite different, or they may vanish.", "Neptunium has no stable isotope, so this crystal is radioactive.", "Its two gaps alone don't show whether spin–orbit coupling has inverted the bands.", "With spin–orbit coupling a gap in r²SCAN+rVV10 is usually too narrow, unless the bands are inverted, so it needn't be nearer the real one than the gap without.", "r²SCAN+rVV10 can choose the wrong magnetic order, or give one to a crystal that really has none."], "structure": {"cell": {"a": 7.223, "b": 12.509, "c": 8.389, "beta": 106.67}, "sites": [["Cs", "2a", 0, 0, 0], ["Cs", "4g", 0, 0.3324, 0], ["Bi", "4h", 0, 0.1665, 0.5], ["Np", "2d", 0, 0.5, 0.5], ["S", "4i", 0.2316, 0, 0.6902], ["S", "8j", 0.2292, 0.3342, 0.6899]], "relaxed_in": "r²SCAN+rVV10", "before_relaxation": {"source": "a calculated one from the Alexandria database", "space_group": "C2/m", "cell": {"a": 7.323, "b": 12.682, "c": 8.406, "beta": 106.85}, "sites": [["Cs", "2a", 0, 0, 0], ["Cs", "4g", 0, 0.331, 0], ["Bi", "4h", 0, 0.1664, 0.5], ["Np", "2d", 0, 0.5, 0.5], ["S", "4i", 0.236, 0, 0.6874], ["S", "8j", 0.2252, 0.3368, 0.6865]]}}, "values": {"formation_energy_eV_per_atom": -1.269, "energy_above_hull_meV_per_atom": 0, "cohesive_energy_eV_per_atom": 3.84, "band_gap_eV": 1.07, "gap_is_direct": false, "least_direct_gap_eV": 1.09, "density_g_per_cm3": 5.7, "volume_Å3_per_atom": 30.26, "magnetic_order": "antiferromagnetic", "kind_of_order_is_decided_in_this_method": true, "net_moment_μB_per_formula_unit": 0.0, "formation_energy_with_spin_orbit_eV_per_atom": -1.194, "band_gap_with_spin_orbit_eV": 0.39, "dimensions_of_bonding": 3, "is_polar": false, "nearest_neighbours_Å": {"Np–S": 2.84, "Bi–S": 2.86, "Cs–S": 3.46}, "neighbours": {"Cs1": "6 S (4 at 3.46 and 2 at 3.47 Å)", "Cs2": "6 S (2 at 3.46 and 4 at 3.47 Å)", "Bi": "6 S at 2.86 Å [BiS₆ octahedron, angles 86 to 94°]", "Np": "6 S at 2.84 Å [NpS₆ octahedron, angles 86 to 94°]", "S1": "1 Np at 2.84 Å, 2 Bi at 2.86 Å and 3 Cs at 3.47 Å", "S2": "1 Np at 2.84 Å, 2 Bi at 2.86 Å and 3 Cs (2 at 3.46 and 1 at 3.47 Å)"}, "lowest_mixture_of_other_formulas": [{"formula": "CsBiS2", "space_group": "R-3m", "share_of_atoms": 0.667, "formation_energy_eV_per_atom": -0.935, "structure_is_by_analogy": true}, {"formula": "CsNpS2", "space_group": "P6_3/mmc", "share_of_atoms": 0.333, "formation_energy_eV_per_atom": -1.926, "structure_is_from": "Alexandria"}], "energy_above_that_mixture_meV_per_atom": -4}, "notes_on_the_results": {"notes": ["Through its 6 S, Bi shares edges with 3 Bi and 3 Np. Through its 6 S, Np shares edges with 6 Bi. That count leaves out Cs.", "Its gap is called direct or indirect in the zone of the magnetic cell, which is twice as large as the crystal's primitive cell and folds its bands. r²SCAN puts the filled 5f levels of neptunium too high and the empty ones too low, so the real gap may be much wider than r²SCAN's."]}, "run_times": {"relaxation_and_ground_state": ["The learned potential PET-OMat, first guess at the structure, which DFT may not use (12 atoms): 12 s on 4 vCPUs (AMD EPYC).", "r²SCAN+rVV10 single point, 6 runs (12 atoms, spin-polarised): from 49 s (24 k-points, light settings) to 76 s (30 k-points) on 4 vCPUs (Intel Xeon), summing to 5.8 min.", "r²SCAN+rVV10 single point, 8 runs (spin-polarised): from 25 s (24 atoms, 12 k-points, light settings) to 1.7 min (24 atoms, 60 k-points) on 16 vCPUs (Intel Xeon), summing to 5.8 min.", "r²SCAN+rVV10 relaxation (12 atoms, 60 k-points, spin-polarised, 5 steps): 2.6 min on 16 vCPUs (Intel Xeon).", "r²SCAN+rVV10 single point with band energies, 3 runs (24 atoms, spin-polarised): from 51 s (8 k-points, bands at 11 k-points) to 2.5 min (60 k-points, bands at 44 k-points) on 16 vCPUs (Intel Xeon), summing to 5.7 min.", "r²SCAN+rVV10+SOC single point with band energies, 2 runs (24 atoms, 8 k-points): 11 min (bands at 11 k-points) and 45 min (with a search for the band edges over many further k-points) on 16 vCPUs (Intel Xeon).", "Together these used 19 vCPU-hours."]}}